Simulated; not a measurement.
{"formula": "C2H13B11KNO", "space_group": "C2/m", "property": "spin–orbit splittings at the band edges", "method": {"name": "r²SCAN with spin–orbit coupling", "program": "dft", "known_error": "In our tests on 11 semiconductors with no atom heavier than tellurium, r²SCAN's split-off energies were typically 5% under the measured ones (in Carrier and Wei, arXiv:cond-mat/0403409), while its gaps are usually too narrow, and its spin splittings have had only one test against measurement (Sakano et al., arXiv:1205.3005)."}, "notes": ["The bands, and so the gap, were made self-consistent with spin–orbit coupling, with no atom moved.", "The crystal has an inversion, which with time reversal keeps every level twofold, so no band's spins are split.", "Coordinates of k are in the reciprocal axes of the conventional cell.", "The remaining notes are on the crystal's structure and ground state.", "The gap in r²SCAN+rVV10 is typically 20 to 30% too narrow, by our tests."], "structure": {"cell": {"a": 10.753, "b": 8.984, "c": 11.655, "beta": 102.14}, "sites": [["K", "4i", 0.2378, 0, 0.1537], ["B", "4i", 0.0609, 0, 0.7235], ["B", "4i", 0.1418, 0, 0.8728], ["B", "4i", 0.3801, 0, 0.8014], ["B", "8j", 0.1467, 0.16, 0.7853], ["B", "8j", 0.1547, 0.0995, 0.6425], ["B", "8j", 0.2062, 0.34, 0.2586], ["B", "8j", 0.2128, 0.4007, 0.1162], ["C", "4i", 0.2934, 0, 0.661], ["C", "4i", 0.3087, 0, 0.4562], ["O", "4i", 0.3674, 0, 0.3756], ["N", "4i", 0.3639, 0, 0.5699], ["H", "4i", 0.0519, 0, 0.3051], ["H", "4i", 0.0822, 0, 0.9486], ["H", "4i", 0.2045, 0, 0.4382], ["H", "4i", 0.4621, 0, 0.5935], ["H", "4i", 0.4924, 0, 0.8155], ["H", "8j", 0.0932, 0.2723, 0.7991], ["H", "8j", 0.1198, 0.1653, 0.5533], ["H", "8j", 0.1491, 0.2365, 0.2847], ["H", "8j", 0.1629, 0.3303, 0.032]], "relaxed_in": "r²SCAN+rVV10", "starting_structure": "a measured one from the Crystallography Open Database"}, "values": {"r²SCAN_gap_without_the_coupling_eV": 5.1, "r²SCAN_gap_with_the_coupling_eV": 5.1, "valence_top_at": "near k = (1, 0, −0.42)", "conduction_bottom_at": "zone-boundary point k = (1, 0, 0)", "valence_spin_splitting_meV": 0, "valence_spin_splitting_coefficient_α_eV_Å": 0, "conduction_spin_splitting_meV": 0, "conduction_spin_splitting_coefficient_α_eV_Å": 0}, "ground_state": {"method": "r²SCAN+rVV10", "program": "dft", "energy_above_hull_meV_per_atom": 202, "magnetic_order": "none"}, "notes_on_the_results": {"notes": ["Without the coupling, the valence edge at the zone-boundary point k = (1, 0, −0.5) has three levels within 272 meV. With it, the second pair of levels there lies 77 meV lower than the first, and the third 272 meV lower. The closest fit to one threefold level has a split-off energy of 8.6 meV. That doesn't count as a value, since unrelated levels can fit so small an energy by chance.", "Without the coupling, the conduction edge isn't a threefold level that lies clear of the other bands, so it gets no split-off energy."]}, "run_times": {"this_property": ["r²SCAN single point, 2 runs (58 atoms): 9 s (18 k-points) and 15 s (96 k-points) on 16 vCPUs (AMD EPYC).", "r²SCAN single point with band energies, 2 runs (58 atoms, 18 k-points): 13 s (bands at 20 k-points) and 18 s (bands at 55 k-points) on 16 vCPUs (AMD EPYC).", "r²SCAN+SOC single point with band energies (58 atoms, 18 k-points, with a search for the band edges over many further k-points): 25 s on 16 vCPUs (AMD EPYC).", "Together these used 21 vCPU-minutes."]}}